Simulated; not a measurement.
{"formula": "Mg5Pd2Zn5", "space_group": "Immm", "property": "relaxed structure and formation energy", "method": {"name": "r²SCAN", "program": "dft", "known_error": "On alloys and other crystals with few anions or none in our tests, it missed measured formation enthalpies by 0.05 eV per atom and volumes by 1.5% on average. Its competing phases and elements may have used any of our builds. Put on one zero, their energies agreed within 0.13 meV per atom in nine of ten, but about one magnetic run in fifty ended in another state."}, "notes": ["A learned potential took the relaxation's first steps, and DFT finished it. No distortion of lower symmetry was looked for, except any that an order of spins or orbitals brings, so the crystal may be unstable against one.", "The hull is built from a list of measured and predicted phases of these elements, in the same method. Most of those were relaxed by a learned potential and then loosely by DFT, which in a few left the potential's cell as it was.", "In our tests the cohesive energies of 22 transition metals missed by 0.4 eV per atom on average, and a compound carries its elements' errors in proportion.", "The states at the Fermi level are averaged over about 0.1 eV.", "A label such as Mg1 counts that element's sites, in the structure's order.", "The formation energy is relative to hcp Mg, fcc Pd (ferromagnetic in r²SCAN, unlike the real metal; the moments lower that metal by about 10 meV per Pd atom) and hcp Zn.", "Our list of phases has no other structure of this formula, so none was compared."], "caution": "Some of these results are doubtful; see the notes after them.", "values": {"formation_energy_eV_per_atom": -0.306, "energy_above_hull_meV_per_atom": 83, "cohesive_energy_eV_per_atom": 2.32, "band_gap_eV": 0.0, "states_at_fermi_level_per_eV_per_atom": 0.26, "unenhanced_sommerfeld_coefficient_mJ_per_K2_per_mol_of_atoms": 0.61, "density_g_per_cm3": 5.3, "volume_Å3_per_atom": 17.26, "magnetic_order": "none", "dimensions_of_bonding": 3, "is_polar": false, "nearest_neighbours_Å": {"Zn–Zn": 2.42, "Pd–Zn": 2.52, "Mg–Pd": 2.74}, "neighbours": {"Mg1": "4 Pd at 2.76 Å, 6 Zn (4 at 2.89 and 2 at 2.99 Å) and 4 Mg at 3.12 Å", "Mg2": "1 Pd at 2.74 Å, 7 Zn at 2.83 to 3.20 Å and 5 Mg at 3.12 to 3.36 Å", "Pd": "4 Zn (2 at 2.52 and 2 at 2.55 Å) and 4 Mg (2 at 2.74 and 2 at 2.76 Å)", "Zn1": "4 Zn (2 at 2.42 and 2 at 2.53 Å) and 8 Mg at 3.20 Å [cuboctahedron]", "Zn2": "1 Zn at 2.42 Å, 2 Pd at 2.55 Å and 6 Mg (4 at 2.83 and 2 at 2.89 Å)", "Zn3": "2 Pd at 2.52 Å, 1 Zn at 2.53 Å and 7 Mg (4 at 2.88, 2 at 2.96 and 1 at 2.99 Å)"}, "shortest_distances_of_other_pairs_Å": {"Pd–Pd": 3.4}, "lowest_mixture_of_other_formulas": [{"formula": "Mg2PdZn3", "space_group": "R-3m", "share_of_atoms": 0.75, "formation_energy_eV_per_atom": -0.409, "structure_is_from": "Alexandria"}, {"formula": "Mg4PdZn", "space_group": "I422", "share_of_atoms": 0.25, "formation_energy_eV_per_atom": -0.331, "structure_is_from": "Alexandria"}], "energy_above_that_mixture_meV_per_atom": 83}, "structure": {"cell": {"a": 4.343, "b": 8.643, "c": 11.039}, "sites": [["Mg", "2a", 0, 0, 0], ["Mg", "8l", 0, 0.3058, 0.1499], ["Pd", "4j", 0.5, 0, 0.154], ["Zn", "2c", 0.5, 0.5, 0], ["Zn", "4h", 0, 0.28, 0.5], ["Zn", "4i", 0, 0, 0.2705]], "relaxed_in": "r²SCAN", "before_relaxation": {"source": "a calculated one from the Alexandria database", "space_group": "C2/m", "cell": {"a": 13.946, "b": 4.401, "c": 8.896, "beta": 128.47}, "sites": [["Mg", "2a", 0, 0, 0], ["Mg", "4i", 0.1378, 0, 0.8437], ["Mg", "4i", 0.1651, 0, 0.507], ["Pd", "4i", 0.3542, 0, 0.9023], ["Zn", "2d", 0, 0.5, 0.5], ["Zn", "4i", 0.2645, 0, 0.2505], ["Zn", "4i", 0.4575, 0, 0.7385]]}}, "notes_on_the_results": {"notes": ["The crystal's relaxation moved far from the starting structure.", "The crystal's relaxation began in space group C2/m with 12 atoms in the primitive cell, and ended within 0.03 Å of the higher symmetry of space group Immm.", "No lower state came from starting with parallel spins."]}, "run_times": {"relaxation_and_ground_state": ["The learned potential PET-MAD, first guess at the structure, which DFT may not use (12 atoms): 13 s on 4 vCPUs (AMD EPYC).", "r²SCAN single point, 2 runs (12 atoms): 20 s (60 k-points, spin-polarised) and 21 s (144 k-points, light settings) on 4 vCPUs (Intel Xeon).", "r²SCAN single point, 2 runs (12 atoms, 144 k-points, spin-polarised, light settings): 7 to 10 s each on 16 vCPUs.", "r²SCAN relaxation, 3 runs (12 atoms): from 8 s (225 k-points, 4 steps) to 28 s (225 k-points, 8 steps) on 16 vCPUs, summing to 49 s.", "r²SCAN single point with band energies (12 atoms, 240 k-points, bands at 315 k-points): 19 s on 16 vCPUs (AMD EPYC).", "Together these used 26 vCPU-minutes."]}}